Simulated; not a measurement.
{"layers_of": "CH3O", "formula": "CH3O", "series": "Only the coverage changes.", "face": "Ir(100)", "about": "Part of a network of reactions for the thermal atomic layer deposition of Ir on itself. The slab was cut from the crystal at rev-vdW-DF2's lattice (a = 3.859 Å), and is 7.7 Å thick, with its lowest 60% of atoms held. In rev-vdW-DF2 its surface energy is 22% above that of the lowest face that was tried, (111). In rev-vdW-DF2's tests of this slab with Cl, CO and an adatom, a finer k-mesh than the energies' moved an energy of adsorption by up to 0.009 eV (0.5%), a wider cell (where the site was the same) by 0.02 eV (0.9%), and more held layers by 0.06 eV (3.3%), where the percentages are of those energies' mean size. This face is as it was cut. A real clean Ir(100) takes on a denser, nearly hexagonal top layer, which many adsorbates undo, and which wasn't calculated.", "method": "Plane-wave PAW DFT in our DFT code. rev-vdW-DF2 made the structures and vibrations, from starts that learned potentials proposed, and r²SCAN+rVV10, optB88-vdW and RPBE are single points on those structures. optB88-vdW is close kin to rev-vdW-DF2, so their agreement shows little. RPBE has no dispersion, so it binds large fragments too weakly, to the slab and to each other. A star marks what is adsorbed. Energies are electronic, with no zero-point energy unless they say so. PET-MAD ran with D3 dispersion. The slab is Ir80, with its lowest 48 atoms held, in a cell of 1.19 nm² by 25 Å, with a dipole correction. Its k-mesh is 2×2 shifted for structures and 3×3 shifted for energies, which are extrapolated from a Gaussian smearing of 0.2 eV. Each energy had a search for lower electronic states. rev-vdW-DF2's also tested for a magnet, and the other methods have spin only where it found one. Each layer is the lowest that was found with every copy whole and touching the slab, and with no atom of the slab over about 1.8 Å from its site. It has to repeat with the cell, so an order that doesn't fit is missed. Copies may not come within bonding distance, of about 1.25 single bonds, except by metal, Si or B atoms, or as bare P. Nothing here tests a layer against breaking up, or against a compound of the film.", "known_errors": ["Against 9 binding energies of H, O and small molecules on Ru, Rh and Ir, derived from measurements, the mean absolute error was 0.33 eV (29% of the mean size) in rev-vdW-DF2, 0.49 (43%) in r²SCAN+rVV10, 0.33 (29%) in optB88-vdW and 0.29 (25%) in RPBE. In rev-vdW-DF2, all of them were too strong. RPBE's error is mostly that of NH₃ and two alkanes, which it binds too weakly or not at all. In rev-vdW-DF2, 7 differences between them of over 0.2 eV (0.61 on average) were 25% off, and 100% had the right sign. So rev-vdW-DF2 missed our pass mark (0.2 eV and 25%, with differences under 50% off and 85% right in sign). Trends between faces are barely tested. No measured case had a halogen, a precursor or a large ligand, or was on Mo or a compound.", "Against the 7 densest layers seen in vacuum on Ru and Rh, the mean absolute error was 0.10 of a layer (17% of the mean size) in rev-vdW-DF2, 0.14 (23%) in r²SCAN+rVV10, 0.10 (17%) in optB88-vdW and 0.08 (14%) in RPBE. Ours end where one more molecule binds by under 30 kT, partly at assumed temperatures, and Cl's and Br's were 56% and 31% too dense in rev-vdW-DF2, though slow sticking may limit the measured ones. Against 2 measured falls of binding with coverage on Ru, the mean absolute error was 0.18 eV (41% of the mean size) in rev-vdW-DF2, 0.15 (34%) in r²SCAN+rVV10, 0.18 (40%) in optB88-vdW and 0.07 (16%) in RPBE. So rev-vdW-DF2 met our pass mark (20% in the layers, and 0.2 eV and 50% in the falls). No measured case was of a large ligand, or on Mo or a compound.", "For 42 random fragments and faces, a search twice as long from another seed differed by 0.010 eV a copy on average over 216 counts (4% of their mean change with coverage), and 0.24 at worst, where no atom of the slab had moved by over 0.8 Å. Where one had, it was 0.037 eV a copy on average over 69 counts (11% of their mean change with coverage), and 0.23 at worst.", "In 54 random cases with no spin in the narrower cells, VASP's r²SCAN+rVV10 gave the changes in a copy's mean energy with coverage within 0.011 eV of this program's on average (2.4% of their mean size), and 0.05 eV at worst."], "search": "At each count the learned potential PET-MAD began 80 to 96 relaxations, of ordered and random arrangements and of changes to the lowest. Another learned potential also ranked the lowest, with short anneals. DFT relaxed up to 4 of each count, and a lower one may exist.", "reaction": "CH4(g) + H2O(g) → CH3O* + 1.5 H2(g)", "how_to_read": "A further copy's energy is the mean for those added since the row before. Structures have z from the clean slab's highest atom, and leave out H. Distances between copies leave out H. Only the last listed copy vibrates, with everything else still, and it needn't be a typical one.", "clean_face_in_rev-vdW-DF2": {"sides_Å": [[10.91, 0.0], [0.0, 10.91]], "repeats_of_its_smallest_cell": 16, "work_function_eV": 5.81, "highest_atoms_Å": "Ir 1.36 1.36 -1.82; Ir 1.36 4.09 -1.82; Ir 1.36 6.82 -1.82; Ir 1.36 9.55 -1.82; Ir 4.09 1.36 -1.82; Ir 4.09 4.09 -1.82; Ir 4.09 6.82 -1.82; Ir 4.09 9.55 -1.82; Ir 6.82 1.36 -1.82; Ir 6.82 4.09 -1.82; Ir 6.82 6.82 -1.82; Ir 6.82 9.55 -1.82; Ir 9.55 1.36 -1.82; Ir 9.55 4.09 -1.82; Ir 9.55 6.82 -1.82; Ir 9.55 9.55 -1.82; Ir 0.00 0.00 0.00; Ir 0.00 2.73 0.00; Ir 0.00 5.46 0.00; Ir 0.00 8.19 0.00; Ir 2.73 0.00 0.00; Ir 2.73 2.73 0.00; Ir 2.73 5.46 0.00; Ir 2.73 8.19 0.00; Ir 5.46 0.00 0.00; Ir 5.46 2.73 0.00; Ir 5.46 5.46 0.00; Ir 5.46 8.19 0.00; Ir 8.19 0.00 0.00; Ir 8.19 2.73 0.00; Ir 8.18 5.46 0.00; Ir 8.19 8.19 0.00"}, "layers": [{"copies": 1, "per_nm²": 0.8, "each_further_copy_eV": {"rev-vdW-DF2": 0.59, "r²SCAN+rVV10": 0.53, "optB88-vdW": 0.51, "RPBE": 1.4, "range": "0.89 eV, 117% of their mean size (0.08 eV without RPBE)", "signs": "agree"}, "in_rev-vdW-DF2": {"copies_by_their_bonds": {"O to 2 Ir": 1}, "bonds_to_the_slab_Å": {"O–Ir": "2.08 to 2.09"}, "mean_bader_charge_e": -0.38, "work_function_eV": 5.34, "largest_move_of_a_slab_atom_Å": 0.11, "the_last_copy's_wavenumbers_cm-1": "99 135 173 253 346 382 966 1101 1129 1392 1407 1411 2853 2970 3017", "structure_Å": "C 6.82 8.96 2.72; O 6.82 8.08 1.59"}}, {"copies": 3, "per_nm²": 2.5, "each_further_copy_eV": {"rev-vdW-DF2": 0.6, "r²SCAN+rVV10": 0.54, "optB88-vdW": 0.52, "RPBE": 1.44, "range": "0.92 eV, 119% of their mean size (0.08 eV without RPBE)", "signs": "agree"}, "mean_of_all_copies_eV": {"rev-vdW-DF2": 0.59, "r²SCAN+rVV10": 0.54, "optB88-vdW": 0.51, "RPBE": 1.43}, "in_rev-vdW-DF2": {"copies_by_their_bonds": {"O to 2 Ir": 3}, "bonds_to_the_slab_Å": {"O–Ir": "2.08 to 2.09"}, "to_the_nearest_other_copy_Å": "2.64 to 5.28", "mean_bader_charge_e": -0.4, "work_function_eV": 4.6, "largest_move_of_a_slab_atom_Å": 0.11, "the_last_copy's_wavenumbers_cm-1": "102 138 174 254 343 374 972 1102 1130 1390 1409 1411 2846 2959 3004", "structure_Å": "C 4.64 6.83 2.70; O 5.50 6.83 1.57; C 9.00 6.83 2.70; O 8.14 6.83 1.57; C 1.36 1.94 2.72; O 1.36 2.84 1.60"}}, {"copies": 5, "per_nm²": 4.2, "each_further_copy_eV": {"rev-vdW-DF2": 0.7, "r²SCAN+rVV10": 0.63, "optB88-vdW": 0.61, "RPBE": 1.61, "range": "1.00 eV, 113% of their mean size (0.09 eV without RPBE)", "signs": "agree"}, "mean_of_all_copies_eV": {"rev-vdW-DF2": 0.64, "r²SCAN+rVV10": 0.57, "optB88-vdW": 0.55, "RPBE": 1.5}, "in_rev-vdW-DF2": {"copies_by_their_bonds": {"O to 2 Ir": 5}, "bonds_to_the_slab_Å": {"O–Ir": "2.07 to 2.12"}, "to_the_nearest_other_copy_Å": "2.63 to 3.47", "mean_bader_charge_e": -0.41, "work_function_eV": 4.06, "largest_move_of_a_slab_atom_Å": 0.11, "the_last_copy's_wavenumbers_cm-1": "119 142 187 266 336 365 980 1104 1128 1386 1406 1408 2820 2932 2976", "structure_Å": "C 9.55 4.65 2.71; O 9.55 5.52 1.57; C 4.10 4.65 2.71; O 4.09 5.52 1.57; C 4.09 9.03 2.69; O 4.09 8.14 1.57; C 9.55 9.03 2.69; O 9.55 8.14 1.57; C 6.82 1.86 2.69; O 6.82 2.79 1.61"}}, {"copies": 6, "per_nm²": 5.0, "each_further_copy_eV": {"rev-vdW-DF2": 0.77, "r²SCAN+rVV10": 0.71, "optB88-vdW": 0.68, "RPBE": 1.7, "range": "1.02 eV, 106% of their mean size (0.09 eV without RPBE)", "signs": "agree"}, "mean_of_all_copies_eV": {"rev-vdW-DF2": 0.66, "r²SCAN+rVV10": 0.6, "optB88-vdW": 0.57, "RPBE": 1.53}, "in_rev-vdW-DF2": {"copies_by_their_bonds": {"O to 2 Ir": 6}, "bonds_to_the_slab_Å": {"O–Ir": "2.08 to 2.10"}, "to_the_nearest_other_copy_Å": "2.59 to 2.66", "mean_bader_charge_e": -0.42, "work_function_eV": 3.85, "largest_move_of_a_slab_atom_Å": 0.1, "the_last_copy's_wavenumbers_cm-1": "124 141 180 275 355 390 991 1106 1132 1387 1405 1410 2832 2940 2982", "structure_Å": "C 1.36 6.23 2.72; O 1.36 5.39 1.58; C 3.61 9.55 2.69; O 2.69 9.55 1.60; C 1.37 1.95 2.72; O 1.36 2.80 1.58; C 6.82 6.30 2.70; O 6.82 5.41 1.59; C 10.03 9.55 2.69; O 10.95 9.55 1.60; C 6.82 1.88 2.70; O 6.82 2.78 1.59"}}, {"copies": 8, "per_nm²": 6.7, "each_further_copy_eV": {"rev-vdW-DF2": 0.8, "r²SCAN+rVV10": 0.77, "optB88-vdW": 0.68, "RPBE": 1.83, "range": "1.15 eV, 113% of their mean size (0.12 eV without RPBE)", "signs": "agree"}, "mean_of_all_copies_eV": {"rev-vdW-DF2": 0.69, "r²SCAN+rVV10": 0.64, "optB88-vdW": 0.6, "RPBE": 1.61}, "in_rev-vdW-DF2": {"copies_by_their_bonds": {"O to 2 Ir": 8}, "bonds_to_the_slab_Å": {"O–Ir": "2.12"}, "to_the_nearest_other_copy_Å": "3.45", "mean_bader_charge_e": -0.45, "work_function_eV": 3.67, "largest_move_of_a_slab_atom_Å": 0.06, "the_last_copy's_wavenumbers_cm-1": "135 146 224 268 335 371 985 1109 1133 1385 1401 1418 2840 2928 2967", "structure_Å": "C 6.82 6.26 2.70; O 6.82 5.34 1.61; C 6.82 0.80 2.70; O 6.82 -0.12 1.61; C 1.36 6.26 2.70; O 1.36 5.34 1.61; C 1.37 0.80 2.70; O 1.36 -0.12 1.61; C 9.55 3.53 2.70; O 9.55 2.61 1.61; C 4.09 8.98 2.70; O 4.09 8.07 1.61; C 9.55 8.99 2.70; O 9.55 8.07 1.61; C 4.09 3.53 2.70; O 4.09 2.61 1.61"}}, {"copies": 9, "per_nm²": 7.6, "each_further_copy_eV": {"rev-vdW-DF2": 1.84, "r²SCAN+rVV10": 1.7, "optB88-vdW": 1.76, "RPBE": 3.1, "range": "1.40 eV, 67% of their mean size (0.14 eV without RPBE)", "signs": "agree"}, "mean_of_all_copies_eV": {"rev-vdW-DF2": 0.82, "r²SCAN+rVV10": 0.76, "optB88-vdW": 0.73, "RPBE": 1.77}, "in_rev-vdW-DF2": {"copies_by_their_bonds": {"O to 2 Ir": 9}, "bonds_to_the_slab_Å": {"O–Ir": "2.08 to 2.17"}, "to_the_nearest_other_copy_Å": "2.60 to 3.27", "mean_bader_charge_e": -0.44, "work_function_eV": 3.53, "largest_move_of_a_slab_atom_Å": 0.14, "the_last_copy's_wavenumbers_cm-1": "133 186 243 280 344 399 975 1103 1125 1388 1404 1429 2905 2973 2987", "structure_Å": "C 4.83 9.58 2.74; O 5.62 9.56 1.57; C 6.84 3.50 2.73; O 6.82 2.60 1.63; C 1.22 8.96 2.74; O 1.33 8.12 1.59; C 8.00 9.58 2.92; O 8.40 9.58 1.56; C 3.52 1.59 2.71; O 2.65 1.42 1.60; C 9.35 6.33 2.72; O 9.39 5.33 1.71; C 10.09 1.39 2.70; O 10.97 1.36 1.59; C 4.29 6.15 2.77; O 4.26 5.22 1.69; C 1.30 4.47 2.69; O 1.35 5.49 1.70"}}, {"copies": 10, "per_nm²": 8.4, "each_further_copy_eV": {"rev-vdW-DF2": 1.81, "r²SCAN+rVV10": 1.7, "optB88-vdW": 1.71, "RPBE": 3.18, "range": "1.48 eV, 70% of their mean size (0.11 eV without RPBE)", "signs": "agree"}, "mean_of_all_copies_eV": {"rev-vdW-DF2": 0.92, "r²SCAN+rVV10": 0.85, "optB88-vdW": 0.83, "RPBE": 1.91}, "in_rev-vdW-DF2": {"copies_by_their_bonds": {"O to 2 Ir": 10}, "bonds_to_the_slab_Å": {"O–Ir": "2.05 to 2.26"}, "to_the_nearest_other_copy_Å": "2.59 to 3.05", "mean_bader_charge_e": -0.44, "work_function_eV": 3.41, "largest_move_of_a_slab_atom_Å": 0.12, "the_last_copy's_wavenumbers_cm-1": "138 198 259 272 357 408 954 1107 1133 1398 1404 1437 2910 2981 2997", "structure_Å": "C 9.59 7.50 2.73; O 9.65 8.44 1.67; C 5.63 4.12 2.93; O 5.26 4.10 1.57; C 4.12 7.29 2.69; O 3.99 8.25 1.65; C 1.29 10.01 2.70; O 1.26 10.95 1.64; C 8.86 4.18 2.76; O 8.02 4.19 1.62; C 4.37 0.91 2.70; O 4.25 -0.05 1.65; C 1.47 2.71 2.90; O 1.39 2.68 1.49; C 9.04 0.89 2.75; O 8.06 1.14 1.74; C 1.37 5.89 2.84; O 1.36 5.27 1.57; C 6.73 9.23 2.70; O 6.80 8.18 1.74"}}, {"copies": 12, "per_nm²": 10.1, "each_further_copy_eV": {"rev-vdW-DF2": 2.37, "r²SCAN+rVV10": 2.17, "optB88-vdW": 2.27, "RPBE": 3.88, "range": "1.71 eV, 64% of their mean size (0.20 eV without RPBE)", "signs": "agree"}, "mean_of_all_copies_eV": {"rev-vdW-DF2": 1.16, "r²SCAN+rVV10": 1.07, "optB88-vdW": 1.07, "RPBE": 2.24}, "in_rev-vdW-DF2": {"copies_by_their_bonds": {"O to 2 Ir": 12}, "bonds_to_the_slab_Å": {"O–Ir": "2.04 to 2.14"}, "to_the_nearest_other_copy_Å": "2.59 to 2.65", "mean_bader_charge_e": -0.45, "work_function_eV": 3.09, "largest_move_of_a_slab_atom_Å": 0.12, "the_last_copy's_wavenumbers_cm-1": "219 235 263 294 345 397 989 1109 1135 1389 1418 1437 2882 3017 3125", "structure_Å": "C 10.22 6.83 2.76; O 11.07 6.92 1.64; C 4.76 4.09 2.76; O 5.62 4.00 1.64; C 10.80 1.31 2.97; O 10.91 1.23 1.56; C 8.88 9.54 2.76; O 8.03 9.45 1.64; C 3.42 1.37 2.76; O 2.57 1.46 1.64; C 2.84 6.77 2.97; O 2.74 6.69 1.56; C 5.35 9.60 2.97; O 5.45 9.68 1.56; C 1.82 9.57 2.70; O 2.81 9.54 1.68; C 8.30 4.15 2.97; O 8.20 4.22 1.56; C 0.91 4.12 2.70; O -0.08 4.09 1.68; C 6.37 6.80 2.70; O 5.38 6.83 1.68; C 7.28 1.34 2.70; O 8.26 1.37 1.68"}}, {"copies": 13, "per_nm²": 10.9, "each_further_copy_eV": {"rev-vdW-DF2": 4.3, "r²SCAN+rVV10": 4.52, "optB88-vdW": 4.2, "RPBE": 5.5, "range": "1.30 eV, 28% of their mean size (0.32 eV without RPBE)", "signs": "agree"}, "mean_of_all_copies_eV": {"rev-vdW-DF2": 1.4, "r²SCAN+rVV10": 1.34, "optB88-vdW": 1.31, "RPBE": 2.49}, "in_rev-vdW-DF2": {"copies_by_their_bonds": {"O to 2 Ir": 10, "O to 1 Ir": 3}, "bonds_to_the_slab_Å": {"O–Ir": "1.93 to 2.28"}, "to_the_nearest_other_copy_Å": "2.51 to 2.80", "mean_bader_charge_e": -0.43, "work_function_eV": 3.42, "largest_move_of_a_slab_atom_Å": 0.15, "the_last_copy_is_bonded": "O to 1 Ir", "the_last_copy's_wavenumbers_cm-1": "196 242 261 336 357 550 1084 1149 1172 1403 1405 1444 2839 2990 3098", "structure_Å": "C 1.29 10.41 2.72; O 1.35 11.15 1.52; C 6.79 8.95 2.66; O 6.73 8.04 1.59; C 1.34 5.52 2.95; O 1.35 5.53 1.53; C 10.02 7.63 2.80; O 9.74 8.36 1.63; C 4.12 3.37 2.76; O 4.12 2.46 1.67; C 7.72 5.67 3.28; O 8.30 5.76 2.01; C 1.41 2.36 2.91; O 1.39 3.02 1.65; C 6.87 1.97 2.69; O 6.85 2.97 1.68; C 9.26 10.88 2.99; O 9.35 10.89 1.59; C 9.57 3.46 2.73; O 9.58 2.51 1.68; C 2.98 8.15 3.31; O 2.35 7.96 2.08; C 4.46 0.08 3.08; O 4.33 -0.46 1.77; C 4.79 6.16 2.74; O 5.61 5.42 1.91"}}, {"copies": 14, "per_nm²": 11.8, "each_further_copy_eV": {"rev-vdW-DF2": 5.26, "r²SCAN+rVV10": 5.31, "optB88-vdW": 5.23, "RPBE": 6.82, "range": "1.59 eV, 28% of their mean size (0.08 eV without RPBE)", "signs": "agree"}, "mean_of_all_copies_eV": {"rev-vdW-DF2": 1.68, "r²SCAN+rVV10": 1.62, "optB88-vdW": 1.59, "RPBE": 2.8}, "in_rev-vdW-DF2": {"copies_by_their_bonds": {"O to 2 Ir": 9, "O to 1 Ir": 5}, "bonds_to_the_slab_Å": {"O–Ir": "1.93 to 2.17"}, "to_the_nearest_other_copy_Å": "2.53 to 2.66", "mean_bader_charge_e": -0.42, "work_function_eV": 3.49, "largest_move_of_a_slab_atom_Å": 0.14, "the_last_copy_is_bonded": "O to 1 Ir", "the_last_copy's_wavenumbers_cm-1": "224 269 306 360 459 508 1047 1095 1118 1400 1439 1471 2833 2975 3064", "structure_Å": "C 1.55 1.85 2.51; O 1.44 2.85 1.53; C 1.62 7.79 2.87; O 1.42 8.51 1.66; C 8.59 0.15 3.28; O 8.06 0.03 2.00; C 9.60 7.48 2.70; O 9.60 8.40 1.63; C 4.03 8.84 2.60; O 4.05 7.90 1.54; C 9.87 3.39 2.75; O 9.62 2.49 1.69; C 4.63 0.46 3.24; O 5.42 0.18 2.10; C 6.93 8.73 2.95; O 6.84 7.98 1.74; C 4.02 3.42 2.62; O 4.07 2.43 1.61; C 6.88 2.40 2.81; O 6.82 3.13 1.60; C 1.35 5.07 3.05; O 1.36 5.48 1.69; C 7.74 5.41 3.31; O 8.26 5.28 2.02; C 4.85 6.00 3.11; O 5.57 5.54 2.01; C 11.39 -0.53 3.15; O 10.76 -0.08 2.00"}}], "denser_layers": "The search stopped once further copies bound over 3.5 eV more weakly than a lone one on PET-MAD. Beyond 12 in the cell further copies bind over 3.5 eV more weakly than a lone one in rev-vdW-DF2, so those rows are forced packings. A real layer may saturate well before that.", "lower_structures": ["In rev-vdW-DF2, with 14 in the cell, a start in which a copy rose out of contact with the slab ended 1.19 eV a cell lower, so that layer is at best metastable."], "whether_the_methods_agree_on_further_copies": {"margin_eV": 0.05, "on_each_member's_sign": {"agree": 10, "disagree": 0}, "on_each_pair's_order": {"agree": 42, "disagree": 0, "too_close_to_tell": 3}}, "run_times": ["a search for a fragment's layers with the learned potential PET-MAD (150 atoms): 6,089 s on 16 vCPUs (AMD EPYC).", "anneals by molecular dynamics, and relaxations with a learned potential, and not DFT, 10 runs (85 to 150 atoms): 108 to 147 s each on one shared H100.", "relaxations with a learned potential, and not DFT, 10 runs (85 to 150 atoms): 1 to 2 s each on one shared H100.", "rev-vdW-DF2 relaxation of a slab in our DFT code, 41 runs (80 to 150 atoms): 58 to 658 s each on 16 vCPUs (AMD EPYC, Intel Xeon).", "rev-vdW-DF2 single point on a slab in our DFT code, with a search for lower electronic states, 12 runs (80 to 150 atoms): 29 to 1,668 s each on 16 vCPUs (AMD EPYC, Intel Xeon).", "r²SCAN+rVV10 single point on a slab in our DFT code, with a search for lower electronic states, 11 runs (80 to 150 atoms): 193 to 829 s each on 16 vCPUs (AMD EPYC, Intel Xeon).", "optB88-vdW single point on a slab in our DFT code, with a search for lower electronic states, 11 runs (80 to 150 atoms): 49 to 213 s each on 16 vCPUs (AMD EPYC, Intel Xeon).", "RPBE single point on a slab in our DFT code, with a search for lower electronic states, 11 runs (80 to 150 atoms): 55 to 243 s each on 16 vCPUs (AMD EPYC, Intel Xeon).", "rev-vdW-DF2 force constants of an adsorbate by finite differences in our DFT code, 10 runs (85 to 150 atoms): 728 to 2,218 s each on 16 vCPUs (AMD EPYC, Intel Xeon)."]}